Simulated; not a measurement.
{"formula": "BaZr(PO4)2", "space_group": "C2/m", "property": "elastic stiffness", "method": {"name": "r²SCAN, from the stresses under strains of about 1% with the atoms relaxed, at 0 K", "program": "dft", "known_error": "In our tests of r²SCAN on semiconductors and insulators without moments, the bulk modulus was typically 6% from the measured one (167 crystals), and the shear modulus 4%, mostly too high (57)."}, "notes": ["The constants are the independent ones, in Voigt's notation, with x along a and y in the plane of a and b.", "The first three moduli are a polycrystal's, as Hill's means of Reuss's and Voigt's bounds, and they give the sound speeds and the Debye temperature. The hydrostatic bulk modulus is a single crystal's, in the limit of zero pressure. The minimum conductivity is Cahill's estimate of what vibrations alone would carry in the same solid fully disordered, at high temperature, and isn't the crystal's.", "An elastically stable crystal can still have unstable vibrations.", "The remaining notes are on the crystal's structure and ground state.", "The gap in r²SCAN is typically 20 to 30% too narrow, by our tests."], "structure": {"cell": {"a": 8.565, "b": 5.334, "c": 7.911, "beta": 93.41}, "sites": [["Ba", "2a", 0, 0, 0], ["Zr", "2c", 0, 0, 0.5], ["P", "4i", 0.3638, 0, 0.7209], ["O", "4i", 0.2287, 0, 0.5846], ["O", "4i", 0.3124, 0, 0.9002], ["O", "8j", 0.0351, 0.2645, 0.3093]], "relaxed_in": "r²SCAN", "starting_structure": "a calculated one from the Materials Project"}, "values": {"bulk_modulus_GPa": 61.3, "shear_modulus_GPa": 36.1, "young_modulus_GPa": 90.6, "poisson_ratio": 0.25, "elastically_stable": true, "elastic_constants_GPa": {"C11": 71.0, "C12": 46.5, "C13": 29.8, "C22": 182, "C23": 55.6, "C33": 113, "C44": 44.9, "C55": 30.3, "C66": 40.6, "C15": -13.2, "C25": -17.4, "C35": -5.8, "C46": -12.8}, "density_g_per_cm3": 3.85, "hydrostatic_bulk_modulus_GPa": 52.7, "bulk_modulus_bounds_GPa": [52.7, 70.0], "shear_modulus_bounds_GPa": [33.5, 38.8], "universal_anisotropy_index": 1.1, "bulk_over_shear_modulus": 1.7, "young_moduli_along_x_y_z_GPa": [54.0, 136, 91.7], "linear_compressibilities_along_x_y_z_per_TPa": [12.3, 1.43, 5.28], "longitudinal_sound_speed_km_per_s": 5.33, "transverse_sound_speed_km_per_s": 3.06, "mean_sound_speed_km_per_s": 3.4, "debye_temperature_K": 410, "minimum_lattice_thermal_conductivity_W_per_m_K": 1.0}, "ground_state": {"method": "r²SCAN", "program": "dft", "energy_above_hull_meV_per_atom": 0, "magnetic_order": "none"}, "run_times": {"this_property": ["r²SCAN relaxation in a fixed cell for the elastic constants, 9 runs (12 atoms, 108 k-points): from 8 s (2 steps) to 85 s (7 steps) on 16 vCPUs, summing to 5.2 min."]}}